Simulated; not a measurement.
{"formula": "Y3Au3Bi4", "space_group": "I-43d", "property": "point defect", "of": {"defect": "interstitial Y"}, "method": {"name": "HSE06 supercell at one k-point, with the atoms held where r²SCAN+rVV10 left them after a search in PBEsol, and corrected for its size", "program": "VASP 6.6.1, with our DFT code for the band gap and the permittivities, our DFT code for the step to the valence-band top, and pydefect 0.10.1 for the correction", "known_error": "This sort of defect wasn't checked systematically, but donors' levels deeper than 0.1 eV were 0.3 eV from measured ones on average, and anion vacancies' 0.5 eV. Any check of this hybrid's levels against measurement, here or in the notes, used r²SCAN's step from the supercell's highest filled level to the valence-band top. None was repeated with the hybrid's own step, which is used here. That step is calculated in our DFT code, and is taken to be the same in VASP."}, "notes": ["Charges from +3 to −3 were calculated, in a supercell of 60 atoms whose images lie 10.1 Å apart. There, at one mean-value k-point, away from Γ, VASP relaxed 19 defect structures with PBEsol, and then, with r²SCAN+rVV10, the best at each charge that the defect held. A relaxation stops, often at its first step in the second functional, once it is predicted to gain under 4 meV more in the first or 8 meV in the second, and that gain is counted. One that runs out of steps may have up to 50 meV left. The size correction (after Kumagai and Oba) uses a static permittivity of 38.", "The remaining notes are on the crystal's structure and ground state.", "Without spin–orbit coupling, the gap in r²SCAN+rVV10 of a compound of Pb, Bi or Po can be far wider than the real one, as it is in PbTe and Bi₂Te₃.", "With spin–orbit coupling a gap in r²SCAN+rVV10 is usually too narrow, so it needn't be nearer the real one than the gap without."], "caution": "Some of these results are doubtful; see the notes after them.", "structure": {"cell": {"a": 10.061}, "sites": [["Y", "12a", 0.375, 0, 0.25], ["Au", "12b", 0.875, 0, 0.25], ["Bi", "16c", 0.0904, 0.0904, 0.0904]], "relaxed_in": "r²SCAN+rVV10", "starting_structure": "a calculated one from the Alexandria database"}, "values": {"host_band_gap_eV": 0.74, "stable_charges": [3, 2, 1, 0], "transition_levels": [{"charges": "+3/+2", "above_valence_band_eV": 0.52, "below_conduction_band_eV": 0.23}, {"charges": "+2/+1", "above_valence_band_eV": null, "below_conduction_band_eV": null}, {"charges": "+1/0", "above_valence_band_eV": null, "below_conduction_band_eV": null}]}, "ground_state": {"method": "r²SCAN+rVV10", "program": "our DFT code", "energy_above_hull_meV_per_atom": 0, "magnetic_order": "none"}, "notes_on_the_results": {"notes": ["VASP then ran HSE06 on four of the defect's structures and on the perfect cell, with the atoms held. Those are the states that were stable in r²SCAN or might become so, and the hybrid hasn't tested any other charge. The valence-band top is the perfect cell's highest level, moved by HSE06's own step from its k-point to the true top, and the gap of 0.7 eV is HSE06's by our DFT code. These values leave out spin–orbit coupling, which narrows the ground state's gap by 0.18 eV. The step from the perfect cell's highest filled level to the valence-band top is 0.18 eV, by two HSE06 runs in our DFT code on r²SCAN+rVV10's structures: the perfect supercell at its one k-point, and the crystal's own cell on a k-mesh. Having only one k-point shifts that level, usually downwards through the exact exchange, and counting the step from it cancels that error.", "A carrier that is widely spread in r²SCAN isn't shown to be localised in the hybrid. In so small a cell its exchange with itself and the size correction then make its level too deep, so that isn't settled.", "As the Fermi level rises through the gap, the defect's charge goes from +3 to +2, then +1, then 0. (+3/+2) lies 0.52 eV above the valence-band top and 0.23 eV below the conduction-band bottom. (+2/+1) isn't settled, and came out 0.68 eV above the valence-band top and 0.07 eV below the conduction-band bottom. (+1/0) is shallow: no deeper state of its electron was found, and a hydrogen-like model with a calculated band mass of 0.19 free-electron masses binds it by under 0.01 eV. No negative state was found to be stable in the gap.", "Counting from the valence-band top, the study from r²SCAN+rVV10's energies, in the same gap, has (+3/+2) at 0.60 eV; (+2/+1) not settled; (+1/0) not settled. Not all of that study's levels are settled.", "At a charge of +3, it has 5 Bi at 3.02 to 3.52 Å, 6 Au at 3.07 to 3.66 Å and 3 Y at 3.30 to 3.37 Å, and one Bi atom has moved 2.0 Å away from it. At a charge of +2, with one unpaired electron and 52% of the atoms' spin on two Y, it has 5 Bi at 3.04 to 3.55 Å, 6 Au at 3.07 to 3.64 Å and 3 Y at 3.31 Å, and one Bi atom has moved 2.0 Å away from it. At a charge of +1, it has 5 Au at 2.97 to 3.50 Å, 5 Bi at 3.12 to 3.59 Å and 3 Y at 3.30 to 3.38 Å, and one Bi atom has moved 2.2 Å away from it.", "At a charge of +1 at least one starting structure didn't settle, or rearranged the whole cell, and is left out. Not every starting structure settled in the search for a distortion that traps an electron at a charge of +3, so a lower state at a charge of +2 may have been missed.", "Each charge's spin was chosen at a k-point that splits degenerate levels, and in PBEsol unless another came close there, so a higher one may be the true one. Only its likeliest places were calculated, so a lower one may have been missed. At a charge of +3, +2 and +1 it has pushed one Bi so far that it may have taken that atom's site, and left that atom as the interstitial. The two may then cost less apart. Only the nearest neighbours are listed, so longer bonds may be left out.", "The remaining notes are on the crystal's structure and ground state.", "The ground state's band edges weren't searched for again with spin–orbit coupling, so its gap with that may be too wide."]}, "run_times": {"this_property": ["Our DFT code, r²SCAN single point, 2 runs (20 atoms): 17 s (3×3×3 k-mesh) and 31 s (5×5×5 k-mesh) on 4 vCPUs (AMD EPYC).", "Our DFT code, r²SCAN single point with band energies, 3 runs (20 atoms, 4×4×4 k-mesh): from 13 s (bands at 20 k-points) to 18 s (bands at 19 k-points) on 16 vCPUs (AMD EPYC), summing to 47 s.", "Our DFT code, r²SCAN single point with band energies (20 atoms, 32 k-points, bands at 4 k-points): 23 s on 4 vCPUs (AMD EPYC).", "Our DFT code, HSE06 single point with band energies (20 atoms, 3×3×3 k-mesh, bands at 3 k-points): 2.8 min on 16 vCPUs (AMD EPYC).", "Our DFT code, r²SCAN DFPT Γ-point phonons, permittivity and Born charges with their ground state (20 atoms, 5×5×5 k-mesh, further k-points of its own for the field's response): 4.3 min on 16 vCPUs (AMD EPYC).", "pydefect, finite-size charge corrections, 27 runs: 2 to 3 s each on 4 vCPUs, summing to 67 s.", "Our DFT code, HSE06 single point of the perfect supercell for the step to the valence-band top (60 atoms, 1 k-point): 16 s on 16 vCPUs (Intel Xeon).", "Our DFT code, HSE06 single point with band edges for the step to the valence-band top (20 atoms, 64 k-points): 46 s on 16 vCPUs (Intel Xeon).", "Its runs, timed or not, include those on the perfect crystal, and the semilocal search for the defect's structures."]}}